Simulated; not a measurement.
{"material": "ZrN on Si(001)", "family": "metallic compounds on silicon and germanium", "design": {"semiconductor": "Si", "face": "(001)", "contact": "ZrN"}, "name": "ZrN on Si(001)", "semiconductor": "Si", "semiconductor_face": "(001)", "contact": "ZrN", "contact_structure": "rock salt", "contact_space_group": "Fm-3m", "spin": "none, so any magnetic order is left out", "terminating_element": null, "segregated_element": null, "method": "Periodic cells of alternating semiconductor and contact, each with two interfaces and its own orientation of the contact, which takes the strain. The learned potential PET-MAD chose each cell's endings and arrangement. Our DFT code then relaxed all but the semiconductor's middle in r²SCAN (PAW, 480 eV). A barrier joins r²SCAN's Fermi level to the bulk's HSE06 band edges through the electrostatic potential in that middle, with spin–orbit coupling in the valence edge. It and the interface energy are means of the cell's two interfaces. The interface energy is against the bulk semiconductor and the strained contact, whose strain energy is the learned potential's, at the chemical potentials given, which are in the middle of any range that is left free, and against the pure element for any added atoms. That with no reservoir has each cell at the potentials that favour it least, of those that the two crystals allow. A relaxation has settled once its forces are under 0.12 eV/Å and the next step promises under 0.03 eV, or once they are under 0.35 eV/Å and two steps have gained under 0.03 eV.", "check_against_measurements": {"summary": "This method failed its comparison with measurements on such contacts. Against published barriers of 12 compound contacts on Si and Ge, half of them sputtered nitrides and most with one reading, it was 0.30 eV off (root mean square). The difference between two contacts was 0.36 eV off, which is worse than the 0.26 eV of predicting none, and had the right sign in only 7 of 18 pairs that differ by 0.2 eV or more. Three of the nitrides, including the worst miss, had an amorphous layer at the interface, which the calculation lacks, but it fails without them too. SiGe and interface energies are unchecked. So these values are this method's, and aren't known to be a real contact's.", "properties": {}}, "notes": ["every interface is clean and at 0 K; the search lets the outer 3 to 4 Å of each crystal mix, which for a reactive metal can take up most or all of the contact, as that may be only 11 Å thick", "the search is short and can miss the lowest arrangement, and the barriers have no image lowering or band bending", "the k-mesh is shifted to leave out the zone's centre, so states at a band's very edge aren't sampled; a negative barrier means that the Fermi level lies in the band, and its size is rough", "VASP supplied the band edges' small steps from the k-mesh to the true extrema, and the spin–orbit shift"], "electron_barrier_eV": 0.32, "hole_barrier_eV": 0.8, "hse06_band_gap_eV": 1.12, "interface_energy_J_per_m2": 1.99, "interface_energy_with_no_reservoir_J_per_m2": 2.57, "values_are": "means over the cells", "cells_without_a_result": 0, "barrier_standard_error_eV": 0.08, "barrier_standard_error_is": "from these cells' scatter", "chemical_potentials_against_the_elements_eV": {"Si": 0.0, "Zr": -1.94, "N": -1.94}, "cells": [{"contact_face": "(110)", "contact_strains_percent": [2.7, -3.1], "area_angstrom2": 88.8, "formula": "N48Si108Zr45", "electron_barrier_eV": 0.39, "hole_barrier_eV": 0.73, "interface_energy_J_per_m2": 1.95, "k_mesh": [6, 2, 1], "largest_force_eV_per_angstrom": 0.086, "relaxation_settled": true, "thickest_mixed_layer_angstrom": 0.2, "contact_atoms": 93, "contact_atoms_over_3.6_angstrom_from_the_semiconductors": 59, "structure_from_the_learned_potential": {"lattice_angstrom": [[3.846, 3.846, 0.0], [-11.539, 11.539, 0.0], [-2.461, 3.157, 37.51]], "species": ["Zr", "Zr", "Zr", "N", "N", "N", "N", "Zr", "Zr", "N", "N", "Zr", "Zr", "Zr", "Zr", "Zr", "Zr", "N", "N", "N", "N", "Zr", "N", "N", "N", "N", "N", "N", "Zr", "N", "Zr", "Zr", "Zr", "Zr", "Si", "Si", "Si", "N", "Si", "Si", "Si", "Si", "Si", "Si", "Si", "Si", "Si", "Si", "Si", "Si", "Si", "Si", "Si", "Si", "Si", "Si", "Si", "Si", "Si", "Si", "Si", "Si", "Si", "Si", "Si", "Si", "Si", "Si", "Si", "Si", "Si", "Si", "Si", "Si", "Si", "Si", "Si", "Si", "Si", "Si", "Si", "Si", "Si", "Si", "Si", "Si", "Si", "Si", "Si", "Si", "Si", "Si", "Si", "Si", "Si", "Si", "Si", "Si", "Si", "Si", "Si", "Si", "Si", "Si", "Si", "Si", "Si", "Si", "Si", "Si", "Si", "Si", "Si", "Si", "Si", "Si", "Si", "Si", "Si", "Si", "Si", "Si", "Si", "Si", "Si", "Si", "Si", "Si", "Si", "Si", "Si", "Si", "Si", "Si", "Si", "Si", "Si", "Si", "Si", "Si", "Si", "Si", "Si", "Zr", "N", "N", "Zr", "Zr", "N", "N", "Zr", "N", "N", "N", "N", "Zr", "Zr", "N", "N", "Zr", "Zr", "Zr", "N", "Zr", "N", "N", "N", "Zr", "Zr", "N", "N", "N", "N", "Zr", "Zr", "Zr", "Zr", "N", "N", "N", "N", "N", "N", "Zr", "Zr", "Zr", "Zr", "Zr", "Zr", "N", "N", "N", "N", "N", "N", "Zr", "Zr", "Zr", "Zr", "Zr", "Zr"], "cartesian_positions_angstrom": [[-4.572, 7.102, -15.005], [-7.165, 12.207, -14.992], [1.188, 1.325, -14.991], [-1.718, 4.216, -15.011], [1.455, 3.588, -14.998], [-6.811, 14.453, -14.98], [-1.071, 8.702, -14.979], [1.798, 5.843, -14.956], [-1.398, 6.443, -14.934], [-4.28, 9.349, -14.929], [-7.45, 9.957, -14.92], [-3.946, 11.581, -14.875], [3.116, 3.279, -13.413], [-3.317, 4.531, -13.372], [-2.682, 9.046, -13.335], [-0.094, 3.878, -13.368], [-9.068, 10.243, -13.329], [-6.114, 7.407, -13.329], [-5.616, 11.9, -13.312], [-0.426, 1.646, -13.33], [-3.048, 6.811, -13.292], [-5.873, 9.687, -13.234], [-8.729, 12.53, -13.29], [0.187, 6.136, -13.265], [1.542, 3.59, -12.01], [-1.126, 8.677, -11.887], [-6.825, 14.458, -11.885], [-4.259, 9.251, -11.762], [-4.677, 7.101, -11.796], [-7.472, 10.06, -11.746], [-7.201, 12.24, -11.79], [1.757, 5.658, -11.699], [1.198, 1.415, -11.7], [-1.427, 6.523, -11.664], [-3.737, 4.87, -10.5], [-3.89, 10.19, -10.316], [-7.552, 9.066, -10.303], [-8.631, 13.187, -10.246], [-7.38, 14.463, -10.181], [-0.106, 4.987, -9.815], [-0.233, 2.66, -9.809], [-5.691, 5.856, -9.058], [-9.456, 9.578, -8.927], [-5.719, 9.643, -8.888], [-9.703, 13.373, -8.862], [-2.045, 5.786, -8.829], [1.781, 5.746, -8.635], [-1.967, 7.783, -7.572], [-5.714, 7.699, -7.536], [-5.801, 11.55, -7.509], [-9.551, 11.472, -7.485], [2.01, 3.764, -7.444], [-2.035, 3.892, -7.4], [-7.678, 7.691, -6.164], [-7.672, 11.552, -6.103], [-3.944, 3.866, -6.097], [-3.836, 7.705, -6.135], [-11.474, 11.515, -6.107], [0.001, 3.83, -6.136], [-7.693, 9.616, -4.76], [-7.693, 13.462, -4.76], [-3.846, 5.77, -4.76], [-3.846, 9.616, -4.76], [0.0, 1.923, -4.76], [0.0, 5.77, -4.76], [-5.77, 5.77, -3.4], [-5.77, 9.616, -3.4], [-1.923, 1.923, -3.4], [-1.923, 5.77, -3.4], [-9.616, 9.616, -3.4], [-9.616, 13.462, -3.4], [-5.77, 7.693, -2.04], [-5.77, 11.539, -2.04], [-1.923, 3.846, -2.04], [-1.923, 7.693, -2.04], [-9.616, 11.539, -2.04], [1.923, 3.846, -2.04], [-3.846, 3.846, -0.68], [-3.846, 7.693, -0.68], [-11.539, 11.539, -0.68], [0.0, 3.846, -0.68], [-7.693, 7.693, -0.68], [-7.693, 11.539, -0.68], [-3.846, 5.77, 0.68], [-3.846, 9.616, 0.68], [0.0, 1.923, 0.68], [0.0, 5.77, 0.68], [-7.693, 9.616, 0.68], [-7.693, 13.462, 0.68], [-1.923, 1.923, 2.04], [-1.923, 5.77, 2.04], [-9.616, 9.616, 2.04], [-9.616, 13.462, 2.04], [-5.77, 5.77, 2.04], [-5.77, 9.616, 2.04], [-1.923, 3.846, 3.4], [-1.923, 7.693, 3.4], [-9.616, 11.539, 3.4], [1.923, 3.846, 3.4], [-5.77, 7.693, 3.4], [-5.77, 11.539, 3.4], [-11.539, 11.539, 4.76], [0.0, 3.846, 4.76], [-7.693, 7.693, 4.76], [-7.693, 11.539, 4.76], [-3.846, 3.846, 4.76], [-3.846, 7.693, 4.76], [0.0, 1.923, 6.124], [-0.028, 5.764, 6.133], [-7.666, 9.619, 6.116], [-7.668, 13.467, 6.133], [-3.88, 5.766, 6.116], [-3.849, 9.615, 6.115], [1.91, 5.755, 7.478], [1.934, 1.933, 7.48], [-1.95, 9.578, 7.492], [-9.563, 9.598, 7.488], [-1.982, 5.778, 7.486], [-5.75, 9.643, 7.492], [-5.775, 7.686, 8.785], [-9.516, 11.537, 8.811], [-2.03, 3.84, 8.811], [1.92, 3.844, 8.872], [-5.689, 11.551, 8.906], [-2.012, 7.669, 8.906], [-11.427, 11.484, 10.136], [-0.118, 3.889, 10.136], [-7.625, 11.568, 10.25], [-0.075, 7.648, 10.249], [-3.984, 7.667, 10.258], [-7.565, 7.703, 10.261], [0.002, 1.917, 11.352], [-7.494, 13.496, 11.643], [-3.851, 9.605, 11.634], [-0.208, 5.723, 11.645], [-4.065, 5.699, 11.642], [-7.481, 9.669, 11.645], [1.943, 5.026, 12.514], [1.902, 2.66, 12.518], [-5.596, 10.542, 12.96], [-2.103, 8.674, 12.962], [-2.285, 5.887, 13.148], [-9.257, 9.486, 13.157], [-0.002, 1.915, 14.416], [-2.822, 4.746, 14.432], [-8.712, 10.634, 14.434], [-8.261, 12.869, 14.454], [0.571, 6.353, 14.455], [-2.217, 9.395, 14.529], [-5.481, 9.829, 14.532], [-5.777, 7.69, 14.557], [-7.977, 15.089, 14.683], [0.288, 4.133, 14.682], [-1.63, 2.247, 15.985], [-9.906, 13.127, 15.986], [-7.087, 10.267, 15.945], [-4.452, 5.116, 15.939], [-7.284, 7.981, 15.982], [-4.265, 7.397, 15.985], [1.924, 3.841, 16.019], [-1.296, 4.508, 16.034], [-10.241, 10.869, 16.034], [-0.887, 6.722, 16.052], [-3.849, 9.613, 16.03], [-6.807, 12.5, 16.061], [-2.228, 9.283, 17.608], [-5.472, 9.942, 17.611], [-2.566, 7.058, 17.579], [-5.131, 12.167, 17.591], [-8.642, 10.558, 17.649], [-2.902, 4.82, 17.643], [-8.005, 15.053, 17.701], [0.321, 4.165, 17.698], [0.004, 1.916, 17.705], [-8.348, 12.809, 17.713], [0.658, 6.414, 17.707], [-5.775, 7.69, 17.704], [-9.941, 13.131, 19.316], [-6.72, 12.49, 19.279], [-1.584, 2.235, 19.309], [-4.155, 7.368, 19.27], [-0.981, 6.737, 19.267], [-7.398, 8.013, 19.277], [-10.25, 10.881, 19.322], [-7.049, 10.25, 19.268], [1.924, 3.837, 19.324], [-4.501, 5.132, 19.254], [-1.29, 4.495, 19.301], [-3.856, 9.616, 19.268], [-7.989, 15.048, 20.946], [-8.653, 10.57, 20.94], [0.308, 4.163, 20.903], [-2.26, 9.296, 20.915], [-2.909, 4.816, 20.919], [-5.429, 9.931, 20.905], [-8.333, 12.81, 20.943], [-5.128, 12.185, 20.896], [0.007, 1.907, 20.927], [-2.585, 7.055, 20.884], [0.639, 6.41, 20.899], [-5.782, 7.692, 20.895]]}, "structure_relaxed_in_r2scan": {"lattice_angstrom": [[3.846, 3.846, 0.0], [-11.539, 11.539, 0.0], [-2.46, 3.148, 37.485]], "species": ["Zr", "Zr", "Zr", "N", "N", "N", "N", "Zr", "Zr", "N", "N", "Zr", "Zr", "Zr", "Zr", "Zr", "Zr", "N", "N", "N", "N", "Zr", "N", "N", "N", "N", "N", "N", "Zr", "N", "Zr", "Zr", "Zr", "Zr", "Si", "Si", "Si", "N", "Si", "Si", "Si", "Si", "Si", "Si", "Si", "Si", "Si", "Si", "Si", "Si", "Si", "Si", "Si", "Si", "Si", "Si", "Si", "Si", "Si", "Si", "Si", "Si", "Si", "Si", "Si", "Si", "Si", "Si", "Si", "Si", "Si", "Si", "Si", "Si", "Si", "Si", "Si", "Si", "Si", "Si", "Si", "Si", "Si", "Si", "Si", "Si", "Si", "Si", "Si", "Si", "Si", "Si", "Si", "Si", "Si", "Si", "Si", "Si", "Si", "Si", "Si", "Si", "Si", "Si", "Si", "Si", "Si", "Si", "Si", "Si", "Si", "Si", "Si", "Si", "Si", "Si", "Si", "Si", "Si", "Si", "Si", "Si", "Si", "Si", "Si", "Si", "Si", "Si", "Si", "Si", "Si", "Si", "Si", "Si", "Si", "Si", "Si", "Si", "Si", "Si", "Si", "Si", "Si", "Zr", "N", "N", "Zr", "Zr", "N", "N", "Zr", "N", "N", "N", "N", "Zr", "Zr", "N", "N", "Zr", "Zr", "Zr", "N", "Zr", "N", "N", "N", "Zr", "Zr", "N", "N", "N", "N", "Zr", "Zr", "Zr", "Zr", "N", "N", "N", "N", "N", "N", "Zr", "Zr", "Zr", "Zr", "Zr", "Zr", "N", "N", "N", "N", "N", "N", "Zr", "Zr", "Zr", "Zr", "Zr", "Zr"], "cartesian_positions_angstrom": [[-4.563, 7.119, -14.996], [-7.18, 12.224, -14.973], [1.2, 1.339, -14.954], [-1.707, 4.215, -15.012], [1.443, 3.606, -14.987], [-6.826, 14.456, -14.972], [-1.058, 8.718, -14.967], [1.817, 5.845, -14.927], [-1.407, 6.448, -14.899], [-4.268, 9.352, -14.933], [-7.468, 9.985, -14.917], [-3.958, 11.592, -14.876], [3.112, 3.298, -13.387], [-3.324, 4.537, -13.366], [-2.687, 9.054, -13.322], [-0.1, 3.904, -13.348], [-9.065, 10.251, -13.344], [-6.114, 7.411, -13.348], [-5.626, 11.918, -13.308], [-0.416, 1.658, -13.328], [-3.06, 6.827, -13.286], [-5.866, 9.696, -13.275], [-8.729, 12.537, -13.291], [0.2, 6.155, -13.268], [1.543, 3.589, -11.984], [-1.15, 8.686, -11.876], [-6.81, 14.469, -11.879], [-4.264, 9.273, -11.768], [-4.674, 7.109, -11.802], [-7.472, 10.066, -11.759], [-7.203, 12.241, -11.784], [1.762, 5.686, -11.69], [1.187, 1.435, -11.706], [-1.426, 6.529, -11.655], [-3.766, 4.881, -10.453], [-3.886, 10.214, -10.323], [-7.563, 9.074, -10.308], [-8.617, 13.189, -10.231], [-7.37, 14.477, -10.188], [-0.099, 4.96, -9.815], [-0.215, 2.626, -9.764], [-5.692, 5.822, -9.066], [-9.46, 9.584, -8.917], [-5.719, 9.638, -8.884], [-9.704, 13.352, -8.852], [-2.017, 5.774, -8.818], [1.777, 5.741, -8.614], [-1.963, 7.776, -7.57], [-5.703, 7.68, -7.555], [-5.804, 11.545, -7.511], [-9.552, 11.469, -7.476], [1.995, 3.745, -7.444], [-2.042, 3.892, -7.391], [-7.673, 7.689, -6.18], [-7.671, 11.554, -6.096], [-3.947, 3.868, -6.092], [-3.839, 7.698, -6.135], [-11.48, 11.514, -6.104], [-0.012, 3.826, -6.136], [-7.693, 9.616, -4.76], [-7.693, 13.462, -4.76], [-3.846, 5.77, -4.76], [-3.846, 9.616, -4.76], [0.0, 1.923, -4.76], [0.0, 5.77, -4.76], [-5.77, 5.77, -3.4], [-5.77, 9.616, -3.4], [-1.923, 1.923, -3.4], [-1.923, 5.77, -3.4], [-9.616, 9.616, -3.4], [-9.616, 13.462, -3.4], [-5.77, 7.693, -2.04], [-5.77, 11.539, -2.04], [-1.923, 3.846, -2.04], [-1.923, 7.693, -2.04], [-9.616, 11.539, -2.04], [1.923, 3.846, -2.04], [-3.846, 3.846, -0.68], [-3.846, 7.693, -0.68], [-11.539, 11.539, -0.68], [0.0, 3.846, -0.68], [-7.693, 7.693, -0.68], [-7.693, 11.539, -0.68], [-3.846, 5.77, 0.68], [-3.846, 9.616, 0.68], [0.0, 1.923, 0.68], [0.0, 5.77, 0.68], [-7.693, 9.616, 0.68], [-7.693, 13.462, 0.68], [-1.923, 1.923, 2.04], [-1.923, 5.77, 2.04], [-9.616, 9.616, 2.04], [-9.616, 13.462, 2.04], [-5.77, 5.77, 2.04], [-5.77, 9.616, 2.04], [-1.923, 3.846, 3.4], [-1.923, 7.693, 3.4], [-9.616, 11.539, 3.4], [1.923, 3.846, 3.4], [-5.77, 7.693, 3.4], [-5.77, 11.539, 3.4], [-11.539, 11.539, 4.76], [0.0, 3.846, 4.76], [-7.693, 7.693, 4.76], [-7.693, 11.539, 4.76], [-3.846, 3.846, 4.76], [-3.846, 7.693, 4.76], [0.0, 1.923, 6.12], [-0.03, 5.763, 6.132], [-7.663, 9.616, 6.117], [-7.664, 13.469, 6.131], [-3.878, 5.769, 6.117], [-3.848, 9.616, 6.116], [1.91, 5.752, 7.471], [1.936, 1.937, 7.471], [-1.948, 9.581, 7.495], [-9.562, 9.598, 7.488], [-1.979, 5.783, 7.488], [-5.748, 9.646, 7.495], [-5.772, 7.69, 8.787], [-9.504, 11.544, 8.8], [-2.036, 3.837, 8.801], [1.924, 3.844, 8.861], [-5.688, 11.554, 8.911], [-2.007, 7.673, 8.912], [-11.423, 11.491, 10.113], [-0.115, 3.888, 10.111], [-7.624, 11.571, 10.261], [-0.071, 7.653, 10.261], [-3.973, 7.664, 10.259], [-7.571, 7.717, 10.258], [0.002, 1.92, 11.328], [-7.481, 13.524, 11.626], [-3.848, 9.614, 11.608], [-0.21, 5.698, 11.626], [-4.031, 5.714, 11.654], [-7.51, 9.666, 11.655], [1.934, 5.036, 12.483], [1.917, 2.649, 12.485], [-5.599, 10.51, 12.958], [-2.098, 8.719, 12.955], [-2.253, 5.91, 13.19], [-9.287, 9.466, 13.193], [0.002, 1.918, 14.41], [-2.846, 4.748, 14.452], [-8.692, 10.626, 14.458], [-8.247, 12.89, 14.446], [0.559, 6.33, 14.444], [-2.219, 9.398, 14.553], [-5.48, 9.828, 14.555], [-5.772, 7.69, 14.57], [-7.983, 15.1, 14.672], [0.29, 4.124, 14.671], [-1.643, 2.241, 16.003], [-9.893, 13.13, 16.004], [-7.085, 10.264, 15.974], [-4.46, 5.105, 15.966], [-7.275, 7.981, 16.008], [-4.272, 7.398, 16.01], [1.921, 3.84, 16.043], [-1.301, 4.496, 16.011], [-10.243, 10.88, 16.015], [-0.904, 6.712, 16.088], [-3.846, 9.618, 16.052], [-6.796, 12.512, 16.101], [-2.231, 9.29, 17.614], [-5.476, 9.934, 17.62], [-2.559, 7.042, 17.58], [-5.134, 12.181, 17.582], [-8.66, 10.585, 17.655], [-2.882, 4.799, 17.639], [-8.002, 15.045, 17.702], [0.317, 4.173, 17.694], [-0.005, 1.918, 17.683], [-8.365, 12.818, 17.693], [0.667, 6.408, 17.688], [-5.769, 7.686, 17.721], [-9.95, 13.132, 19.317], [-6.732, 12.497, 19.281], [-1.579, 2.232, 19.313], [-4.149, 7.364, 19.272], [-0.977, 6.734, 19.269], [-7.4, 8.021, 19.278], [-10.24, 10.875, 19.309], [-7.037, 10.259, 19.251], [1.92, 3.841, 19.297], [-4.503, 5.127, 19.234], [-1.3, 4.493, 19.287], [-3.854, 9.614, 19.256], [-7.999, 15.053, 20.915], [-8.649, 10.567, 20.914], [0.309, 4.169, 20.87], [-2.261, 9.294, 20.92], [-2.909, 4.82, 20.911], [-5.424, 9.927, 20.892], [-8.348, 12.812, 20.958], [-5.128, 12.18, 20.896], [0.002, 1.91, 20.933], [-2.577, 7.059, 20.872], [0.645, 6.416, 20.893], [-5.772, 7.686, 20.894]]}}, {"contact_face": "(111)", "contact_strains_percent": [0.7, -3.1], "area_angstrom2": 44.4, "formula": "N30Si48Zr27", "electron_barrier_eV": 0.16, "hole_barrier_eV": 0.96, "interface_energy_J_per_m2": 1.94, "k_mesh": [6, 4, 1], "largest_force_eV_per_angstrom": 0.092, "relaxation_settled": true, "thickest_mixed_layer_angstrom": 0.0, "contact_atoms": 57, "contact_atoms_over_3.6_angstrom_from_the_semiconductors": 35, "structure_from_the_learned_potential": {"lattice_angstrom": [[3.846, 3.846, 0.0], [-7.693, 3.846, 0.0], [-2.168, 0.841, 36.764]], "species": ["N", "N", "N", "N", "N", "Zr", "Zr", "Zr", "Zr", "Zr", "N", "N", "N", "N", "N", "Zr", "Si", "Si", "Si", "Si", "Si", "Si", "Si", "Si", "Si", "Si", "Si", "Si", "Si", "Si", "Si", "Si", "Si", "Si", "Si", "Si", "Si", "Si", "Si", "Si", "Si", "Si", "Si", "Si", "Si", "Si", "Si", "Si", "Si", "Si", "Si", "Si", "Si", "Si", "Si", "Si", "Si", "Si", "Si", "Si", "Si", "Si", "Si", "Si", "Zr", "N", "N", "N", "N", "N", "Zr", "Zr", "Zr", "Zr", "Zr", "N", "N", "N", "N", "N", "Zr", "Zr", "Zr", "Zr", "Zr", "N", "N", "N", "N", "N", "Zr", "Zr", "Zr", "Zr", "Zr", "N", "N", "N", "N", "N", "Zr", "Zr", "Zr", "Zr", "Zr"], "cartesian_positions_angstrom": [[-3.571, 7.005, -14.352], [1.067, 2.473, -14.36], [-2.057, 1.7, -14.34], [-4.341, 3.962, -14.293], [-1.246, 4.748, -14.291], [-0.242, 1.167, -13.14], [-1.805, 6.518, -12.948], [-2.499, 3.451, -12.945], [-4.927, 5.736, -12.961], [0.606, 4.237, -12.914], [-6.264, 4.397, -11.829], [-0.694, 2.892, -11.819], [2.422, 3.724, -11.806], [-3.846, 2.168, -11.775], [-3.178, 5.258, -11.74], [-3.8, 7.696, -10.348], [-0.191, 2.94, -10.134], [-3.63, 4.874, -10.095], [-3.823, 2.424, -10.07], [1.896, 1.927, -9.072], [-1.903, 1.937, -8.835], [-1.86, 5.746, -8.773], [1.941, 3.788, -7.545], [-5.815, 3.904, -7.51], [-1.889, 3.821, -7.398], [-3.864, 3.857, -6.125], [3.829, 3.848, -6.125], [0.045, 3.836, -6.11], [-3.846, 5.77, -4.76], [0.0, 1.923, -4.76], [0.0, 5.77, -4.76], [-1.923, 1.923, -3.4], [-1.923, 5.77, -3.4], [1.923, 1.923, -3.4], [-1.923, 3.846, -2.04], [-5.77, 3.846, -2.04], [1.923, 3.846, -2.04], [3.846, 3.846, -0.68], [0.0, 3.846, -0.68], [-3.846, 3.846, -0.68], [0.0, 1.923, 0.68], [0.0, 5.77, 0.68], [-3.846, 5.77, 0.68], [-1.923, 5.77, 2.04], [1.923, 1.923, 2.04], [-1.923, 1.923, 2.04], [-5.77, 3.846, 3.4], [1.923, 3.846, 3.4], [-1.923, 3.846, 3.4], [0.0, 3.846, 4.76], [-3.846, 3.846, 4.76], [0.0, 0.0, 4.76], [0.018, 5.768, 6.123], [-3.825, 5.759, 6.123], [-0.046, 1.934, 6.109], [1.892, 1.953, 7.394], [-1.874, 5.716, 7.512], [-1.943, 1.986, 7.546], [-5.831, 3.875, 8.77], [1.902, 3.832, 8.835], [-1.896, 3.845, 9.071], [-3.867, 7.2, 10.067], [-4.061, 4.754, 10.09], [0.183, 2.85, 10.132], [-3.912, 1.933, 10.346], [-4.521, 4.371, 11.734], [-3.851, 7.464, 11.773], [-2.43, 2.06, 11.804], [0.688, 2.892, 11.819], [-1.439, 5.231, 11.83], [-0.616, 1.548, 12.91], [-2.779, 3.894, 12.962], [-5.204, 6.18, 12.942], [-5.899, 3.114, 12.95], [0.231, 4.621, 13.141], [-6.453, 4.884, 14.289], [-3.358, 5.67, 14.291], [2.052, 4.082, 14.337], [-1.072, 3.309, 14.357], [-4.128, 2.624, 14.352], [-4.648, 4.374, 15.685], [-1.581, 5.143, 15.712], [0.731, 2.81, 15.691], [-3.883, 7.439, 15.675], [-2.343, 2.052, 15.712], [-2.873, 3.839, 17.035], [0.205, 4.6, 17.044], [-5.175, 6.147, 17.034], [-5.945, 3.076, 17.03], [-0.559, 1.522, 17.043], [-6.474, 4.849, 18.382], [-3.396, 5.622, 18.383], [-1.089, 3.312, 18.382], [1.989, 4.076, 18.384], [-4.167, 2.548, 18.382], [-4.691, 4.323, 19.728], [-1.614, 5.102, 19.719], [0.7, 2.784, 19.728], [-3.921, 7.394, 19.732], [-2.378, 2.023, 19.718], [-0.596, 1.481, 21.054], [-5.222, 6.097, 21.08], [-2.907, 3.815, 21.074], [0.166, 4.573, 21.053], [-5.987, 3.032, 21.091]]}, "structure_relaxed_in_r2scan": {"lattice_angstrom": [[3.846, 3.846, 0.0], [-7.693, 3.846, 0.0], [-2.14, 0.714, 36.684]], "species": ["N", "N", "N", "N", "N", "Zr", "Zr", "Zr", "Zr", "Zr", "N", "N", "N", "N", "N", "Zr", "Si", "Si", "Si", "Si", "Si", "Si", "Si", "Si", "Si", "Si", "Si", "Si", "Si", "Si", "Si", "Si", "Si", "Si", "Si", "Si", "Si", "Si", "Si", "Si", "Si", "Si", "Si", "Si", "Si", "Si", "Si", "Si", "Si", "Si", "Si", "Si", "Si", "Si", "Si", "Si", "Si", "Si", "Si", "Si", "Si", "Si", "Si", "Si", "Zr", "N", "N", "N", "N", "N", "Zr", "Zr", "Zr", "Zr", "Zr", "N", "N", "N", "N", "N", "Zr", "Zr", "Zr", "Zr", "Zr", "N", "N", "N", "N", "N", "Zr", "Zr", "Zr", "Zr", "Zr", "N", "N", "N", "N", "N", "Zr", "Zr", "Zr", "Zr", "Zr"], "cartesian_positions_angstrom": [[-3.575, 7.1, -14.327], [1.036, 2.554, -14.346], [-2.08, 1.788, -14.308], [-4.343, 4.036, -14.276], [-1.264, 4.828, -14.278], [-0.262, 1.253, -13.1], [-1.812, 6.591, -12.952], [-2.518, 3.55, -12.935], [-4.949, 5.811, -12.992], [0.601, 4.313, -12.921], [-6.241, 4.493, -11.833], [-0.707, 2.984, -11.797], [2.41, 3.801, -11.782], [-3.861, 2.234, -11.779], [-3.224, 5.435, -11.644], [-3.725, 7.557, -10.459], [-0.19, 3.005, -10.112], [-3.683, 4.847, -10.03], [-3.833, 2.392, -10.053], [1.859, 1.892, -9.068], [-1.888, 1.906, -8.852], [-1.868, 5.715, -8.736], [1.947, 3.769, -7.566], [-5.823, 3.889, -7.502], [-1.884, 3.778, -7.397], [-3.863, 3.855, -6.125], [3.822, 3.849, -6.121], [0.05, 3.829, -6.113], [-3.846, 5.77, -4.76], [0.0, 1.923, -4.76], [0.0, 5.77, -4.76], [-1.923, 1.923, -3.4], [-1.923, 5.77, -3.4], [1.923, 1.923, -3.4], [-1.923, 3.846, -2.04], [-5.77, 3.846, -2.04], [1.923, 3.846, -2.04], [3.846, 3.846, -0.68], [0.0, 3.846, -0.68], [-3.846, 3.846, -0.68], [0.0, 1.923, 0.68], [0.0, 5.77, 0.68], [-3.846, 5.77, 0.68], [-1.923, 5.77, 2.04], [1.923, 1.923, 2.04], [-1.923, 1.923, 2.04], [-5.77, 3.846, 3.4], [1.923, 3.846, 3.4], [-1.923, 3.846, 3.4], [0.0, 3.846, 4.76], [-3.846, 3.846, 4.76], [0.0, 0.0, 4.76], [0.02, 5.77, 6.122], [-3.833, 5.763, 6.126], [-0.054, 1.942, 6.115], [1.881, 1.999, 7.397], [-1.874, 5.735, 7.506], [-1.952, 2.009, 7.567], [-5.831, 3.912, 8.74], [1.879, 3.872, 8.852], [-1.869, 3.888, 9.074], [-3.869, 7.249, 10.058], [-4.02, 4.792, 10.037], [0.179, 2.789, 10.119], [-3.984, 2.084, 10.466], [-4.485, 4.213, 11.652], [-3.847, 7.413, 11.783], [-2.427, 2.001, 11.79], [0.691, 2.818, 11.805], [-1.468, 5.154, 11.84], [-0.617, 1.489, 12.928], [-2.76, 3.837, 12.999], [-5.19, 6.1, 12.942], [-5.897, 3.058, 12.959], [0.245, 4.55, 13.11], [-6.446, 4.822, 14.285], [-3.366, 5.615, 14.284], [2.064, 4.017, 14.316], [-1.054, 3.251, 14.354], [-4.135, 2.551, 14.335], [-4.631, 4.309, 15.675], [-1.586, 5.07, 15.685], [0.742, 2.758, 15.641], [-3.865, 7.394, 15.639], [-2.345, 2.0, 15.681], [-2.858, 3.779, 17.023], [0.217, 4.551, 17.033], [-5.176, 6.099, 17.002], [-5.944, 3.023, 17.004], [-0.558, 1.47, 17.023], [-6.464, 4.794, 18.351], [-3.386, 5.573, 18.341], [-1.079, 3.261, 18.346], [2.007, 4.003, 18.358], [-4.166, 2.519, 18.334], [-4.675, 4.268, 19.69], [-1.6, 5.05, 19.669], [0.7, 2.742, 19.669], [-3.908, 7.344, 19.688], [-2.375, 1.97, 19.66], [-0.571, 1.45, 21.007], [-5.22, 6.058, 21.016], [-2.9, 3.762, 21.05], [0.187, 4.52, 21.011], [-5.986, 2.973, 21.053]]}}, {"contact_face": "(110)", "contact_strains_percent": [2.7, -3.1], "area_angstrom2": 88.8, "formula": "N47Si99Zr46", "electron_barrier_eV": 0.42, "hole_barrier_eV": 0.7, "interface_energy_J_per_m2": 2.08, "rough_electron_barriers_at_the_semiconductors_upper_and_lower_faces_from_the_field_in_its_middle_eV": [0.53, 0.31], "k_mesh": [4, 2, 1], "largest_force_eV_per_angstrom": 0.104, "relaxation_settled": true, "thickest_mixed_layer_angstrom": 0.0, "contact_atoms": 93, "contact_atoms_over_3.6_angstrom_from_the_semiconductors": 63, "structure_from_the_learned_potential": {"lattice_angstrom": [[7.693, 0.0, 0.0], [0.0, 11.539, 0.0], [0.539, 0.197, 35.611]], "species": ["Zr", "Zr", "Zr", "Zr", "N", "Zr", "N", "Zr", "N", "N", "N", "N", "Zr", "Zr", "Zr", "N", "N", "N", "Zr", "N", "Zr", "N", "Zr", "N", "N", "N", "N", "Zr", "Zr", "N", "Zr", "Zr", "N", "Zr", "Si", "Si", "Si", "Si", "Si", "Si", "Si", "Si", "Si", "Si", "Si", "Si", "Si", "Si", "Si", "Si", "Si", "Si", "Si", "Si", "Si", "Si", "Si", "Si", "Si", "Si", "Si", "Si", "Si", "Si", "Si", "Si", "Si", "Si", "Si", "Si", "Si", "Si", "Si", "Si", "Si", "Si", "Si", "Si", "Si", "Si", "Si", "Si", "Si", "Si", "Si", "Si", "Si", "Si", "Si", "Si", "Si", "Si", "Si", "Si", "Si", "Si", "Si", "Si", "Si", "Si", "Si", "Si", "Si", "Si", "Si", "Si", "Si", "Si", "Si", "Si", "Si", "Si", "Si", "Si", "Si", "Si", "Si", "Si", "Si", "Si", "Si", "Si", "Si", "Si", "Si", "Si", "Si", "Si", "Si", "Si", "Si", "Si", "Si", "N", "Zr", "Zr", "Zr", "Zr", "N", "N", "Zr", "N", "N", "N", "Zr", "Zr", "N", "N", "N", "Zr", "N", "N", "Zr", "N", "Zr", "Zr", "N", "N", "N", "Zr", "N", "N", "N", "Zr", "Zr", "Zr", "Zr", "Zr", "N", "N", "N", "N", "N", "N", "Zr", "Zr", "Zr", "Zr", "Zr", "Zr", "N", "N", "N", "N", "N", "N", "Zr", "Zr", "Zr", "Zr", "Zr", "Zr"], "cartesian_positions_angstrom": [[3.047, 1.014, -15.06], [0.441, 8.707, -15.05], [5.542, 4.9, -15.03], [5.579, 10.649, -15.023], [1.737, 10.64, -15.065], [3.002, 6.763, -14.976], [4.307, 8.701, -15.031], [0.46, 2.965, -14.93], [6.852, 1.058, -15.009], [1.732, 4.852, -15.012], [6.85, 6.804, -14.995], [4.286, 2.966, -14.958], [3.011, 9.688, -13.453], [0.447, 0.093, -13.435], [0.431, 5.804, -13.41], [6.817, 3.946, -13.391], [1.747, 7.774, -13.408], [1.795, 1.916, -13.371], [3.023, 3.813, -13.38], [6.861, 9.662, -13.371], [5.656, 2.035, -13.3], [4.31, 0.086, -13.322], [5.559, 7.767, -13.314], [4.295, 5.844, -13.278], [1.726, 10.654, -12.024], [6.873, 0.993, -11.852], [6.828, 6.887, -11.852], [0.486, 8.745, -11.87], [2.904, 0.882, -11.836], [4.286, 2.846, -11.797], [5.642, 4.934, -11.81], [5.641, 10.643, -11.782], [4.168, 8.715, -11.73], [2.985, 6.861, -11.722], [0.283, 6.132, -10.635], [3.712, 9.743, -10.263], [7.443, 1.064, -10.207], [4.052, 2.872, -10.051], [7.493, 10.26, -9.76], [3.938, 5.219, -9.719], [1.885, 1.877, -9.154], [6.09, 5.709, -8.885], [1.852, 9.566, -8.855], [1.886, 5.829, -8.824], [5.802, 1.951, -8.772], [5.527, 9.665, -8.705], [1.892, 3.788, -7.613], [1.937, 0.037, -7.576], [5.789, 7.65, -7.533], [5.929, 3.859, -7.421], [1.92, 7.7, -7.428], [5.636, 0.053, -7.377], [3.751, 0.024, -6.066], [3.866, 3.838, -6.196], [3.878, 7.679, -6.128], [-0.016, 0.012, -6.162], [0.099, 3.829, -6.075], [-0.019, 7.699, -6.113], [3.846, 1.923, -4.76], [3.846, 5.77, -4.76], [3.846, 9.616, -4.76], [0.0, 1.923, -4.76], [0.0, 5.77, -4.76], [0.0, 9.616, -4.76], [5.77, 9.616, -3.4], [5.77, 1.923, -3.4], [5.77, 5.77, -3.4], [1.923, 9.616, -3.4], [1.923, 1.923, -3.4], [1.923, 5.77, -3.4], [5.77, 11.539, -2.04], [5.77, 3.846, -2.04], [5.77, 7.693, -2.04], [1.923, 11.539, -2.04], [1.923, 3.846, -2.04], [1.923, 7.693, -2.04], [0.0, 7.693, -0.68], [0.0, 0.0, -0.68], [0.0, 3.846, -0.68], [3.846, 7.693, -0.68], [3.846, 0.0, -0.68], [3.846, 3.846, -0.68], [0.0, 9.616, 0.68], [0.0, 1.923, 0.68], [0.0, 5.77, 0.68], [3.846, 9.616, 0.68], [3.846, 1.923, 0.68], [3.846, 5.77, 0.68], [1.923, 5.77, 2.04], [1.923, 9.616, 2.04], [1.923, 1.923, 2.04], [5.77, 5.77, 2.04], [5.77, 9.616, 2.04], [5.77, 1.923, 2.04], [1.923, 7.693, 3.4], [1.923, 11.539, 3.4], [1.923, 3.846, 3.4], [5.77, 7.693, 3.4], [5.77, 11.539, 3.4], [5.77, 3.846, 3.4], [3.846, 3.846, 4.76], [3.846, 7.693, 4.76], [3.846, 0.0, 4.76], [0.0, 3.846, 4.76], [0.0, 7.693, 4.76], [0.0, 0.0, 4.76], [3.879, 5.746, 6.153], [3.821, 9.611, 6.116], [3.852, 1.958, 6.13], [7.749, 5.753, 6.167], [7.641, 9.606, 6.071], [7.674, 1.94, 6.117], [1.841, 9.596, 7.405], [1.905, 2.002, 7.457], [5.757, 9.619, 7.46], [5.771, 1.955, 7.513], [5.815, 5.737, 7.518], [1.997, 5.69, 7.586], [1.659, 0.04, 8.64], [5.548, -0.0, 8.808], [2.041, 7.707, 8.815], [5.875, 7.693, 8.82], [5.921, 3.853, 8.968], [1.996, 3.756, 9.078], [3.494, 11.182, 9.981], [7.473, 0.292, 10.076], [0.137, 7.511, 10.176], [3.97, 7.863, 10.182], [4.046, 3.666, 10.345], [0.079, 4.271, 10.479], [0.383, 9.736, 11.006], [3.758, 5.786, 11.34], [3.608, 1.448, 11.418], [7.496, 4.073, 12.282], [6.043, 7.958, 12.308], [3.358, 9.69, 12.347], [1.075, 6.072, 12.441], [6.133, 2.269, 12.472], [4.773, 0.522, 12.513], [2.319, 1.96, 12.512], [1.021, 0.271, 12.533], [4.923, 6.108, 12.606], [7.316, 9.821, 12.617], [2.213, 7.968, 12.673], [1.113, 3.194, 13.928], [6.025, 10.889, 13.95], [7.399, 1.255, 13.974], [7.372, 6.987, 13.966], [4.812, 8.913, 13.967], [6.116, 5.034, 13.985], [2.252, 10.815, 14.048], [4.924, 3.12, 14.041], [3.53, 6.942, 14.074], [2.232, 5.101, 14.104], [0.934, 8.876, 14.126], [3.582, 1.272, 14.208], [7.438, 4.095, 15.638], [4.863, 6.0, 15.66], [7.34, 9.903, 15.668], [3.573, 4.113, 15.627], [2.248, 2.222, 15.698], [4.858, 0.258, 15.706], [2.268, 7.941, 15.716], [3.539, 9.878, 15.674], [6.097, 7.944, 15.67], [0.968, 0.262, 15.707], [6.174, 2.194, 15.711], [0.953, 6.028, 15.721], [2.265, 10.838, 17.318], [2.275, 5.065, 17.31], [7.403, 1.231, 17.35], [4.836, 8.907, 17.307], [7.378, 6.996, 17.332], [4.844, 3.153, 17.315], [3.553, 6.98, 17.326], [3.556, 1.236, 17.337], [0.972, 8.913, 17.335], [6.116, 5.059, 17.315], [0.996, 3.157, 17.319], [6.109, 10.843, 17.317], [7.39, 9.879, 18.956], [7.4, 4.111, 18.993], [4.856, 0.256, 18.945], [2.282, 7.942, 18.958], [4.825, 6.031, 18.947], [2.264, 2.196, 18.982], [0.978, 6.023, 18.965], [0.985, 0.272, 18.942], [6.109, 7.948, 18.953], [3.541, 4.107, 18.966], [6.12, 2.206, 18.977], [3.558, 9.88, 18.929]]}, "structure_relaxed_in_r2scan": {"lattice_angstrom": [[7.693, 0.0, 0.0], [0.0, 11.539, 0.0], [0.539, 0.188, 35.58]], "species": ["Zr", "Zr", "Zr", "Zr", "N", "Zr", "N", "Zr", "N", "N", "N", "N", "Zr", "Zr", "Zr", "N", "N", "N", "Zr", "N", "Zr", "N", "Zr", "N", "N", "N", "N", "Zr", "Zr", "N", "Zr", "Zr", "N", "Zr", "Si", "Si", "Si", "Si", "Si", "Si", "Si", "Si", "Si", "Si", "Si", "Si", "Si", "Si", "Si", "Si", "Si", "Si", "Si", "Si", "Si", "Si", "Si", "Si", "Si", "Si", "Si", "Si", "Si", "Si", "Si", "Si", "Si", "Si", "Si", "Si", "Si", "Si", "Si", "Si", "Si", "Si", "Si", "Si", "Si", "Si", "Si", "Si", "Si", "Si", "Si", "Si", "Si", "Si", "Si", "Si", "Si", "Si", "Si", "Si", "Si", "Si", "Si", "Si", "Si", "Si", "Si", "Si", "Si", "Si", "Si", "Si", "Si", "Si", "Si", "Si", "Si", "Si", "Si", "Si", "Si", "Si", "Si", "Si", "Si", "Si", "Si", "Si", "Si", "Si", "Si", "Si", "Si", "Si", "Si", "Si", "Si", "Si", "Si", "N", "Zr", "Zr", "Zr", "Zr", "N", "N", "Zr", "N", "N", "N", "Zr", "Zr", "N", "N", "N", "Zr", "N", "N", "Zr", "N", "Zr", "Zr", "N", "N", "N", "Zr", "N", "N", "N", "Zr", "Zr", "Zr", "Zr", "Zr", "N", "N", "N", "N", "N", "N", "Zr", "Zr", "Zr", "Zr", "Zr", "Zr", "N", "N", "N", "N", "N", "N", "Zr", "Zr", "Zr", "Zr", "Zr", "Zr"], "cartesian_positions_angstrom": [[3.053, 1.003, -15.059], [0.44, 8.723, -15.02], [5.539, 4.917, -15.037], [5.58, 10.662, -15.013], [1.743, 10.649, -15.066], [3.008, 6.772, -14.968], [4.314, 8.699, -15.02], [0.466, 2.974, -14.932], [6.859, 1.064, -15.014], [1.729, 4.871, -15.025], [6.857, 6.813, -15.001], [4.278, 2.981, -14.956], [3.005, 9.686, -13.464], [0.46, 0.095, -13.457], [0.429, 5.812, -13.414], [6.811, 3.939, -13.416], [1.757, 7.773, -13.431], [1.793, 1.938, -13.398], [3.012, 3.828, -13.39], [6.869, 9.662, -13.395], [5.663, 2.038, -13.31], [4.304, 0.098, -13.353], [5.584, 7.75, -13.294], [4.29, 5.846, -13.305], [1.742, 10.645, -12.016], [6.877, 0.999, -11.863], [6.822, 6.913, -11.806], [0.509, 8.744, -11.87], [2.911, 0.89, -11.857], [4.292, 2.839, -11.797], [5.648, 4.918, -11.823], [5.65, 10.635, -11.82], [4.175, 8.744, -11.72], [2.989, 6.874, -11.717], [0.335, 6.119, -10.663], [3.705, 9.8, -10.275], [7.439, 1.074, -10.212], [4.035, 2.886, -10.054], [7.485, 10.273, -9.757], [3.942, 5.221, -9.702], [1.879, 1.888, -9.135], [6.102, 5.711, -8.903], [1.846, 9.565, -8.854], [1.867, 5.803, -8.819], [5.778, 1.941, -8.779], [5.523, 9.65, -8.716], [1.9, 3.778, -7.586], [1.927, 0.039, -7.572], [5.795, 7.641, -7.533], [5.927, 3.862, -7.44], [1.921, 7.688, -7.442], [5.62, 0.037, -7.39], [3.743, 0.023, -6.063], [3.875, 3.833, -6.19], [3.879, 7.68, -6.136], [-0.026, 0.01, -6.168], [0.091, 3.828, -6.073], [-0.015, 7.695, -6.116], [3.846, 1.923, -4.76], [3.846, 5.77, -4.76], [3.846, 9.616, -4.76], [0.0, 1.923, -4.76], [0.0, 5.77, -4.76], [0.0, 9.616, -4.76], [5.77, 9.616, -3.4], [5.77, 1.923, -3.4], [5.77, 5.77, -3.4], [1.923, 9.616, -3.4], [1.923, 1.923, -3.4], [1.923, 5.77, -3.4], [5.77, 11.539, -2.04], [5.77, 3.846, -2.04], [5.77, 7.693, -2.04], [1.923, 11.539, -2.04], [1.923, 3.846, -2.04], [1.923, 7.693, -2.04], [0.0, 7.693, -0.68], [0.0, 0.0, -0.68], [0.0, 3.846, -0.68], [3.846, 7.693, -0.68], [3.846, 0.0, -0.68], [3.846, 3.846, -0.68], [0.0, 9.616, 0.68], [0.0, 1.923, 0.68], [0.0, 5.77, 0.68], [3.846, 9.616, 0.68], [3.846, 1.923, 0.68], [3.846, 5.77, 0.68], [1.923, 5.77, 2.04], [1.923, 9.616, 2.04], [1.923, 1.923, 2.04], [5.77, 5.77, 2.04], [5.77, 9.616, 2.04], [5.77, 1.923, 2.04], [1.923, 7.693, 3.4], [1.923, 11.539, 3.4], [1.923, 3.846, 3.4], [5.77, 7.693, 3.4], [5.77, 11.539, 3.4], [5.77, 3.846, 3.4], [3.846, 3.846, 4.76], [3.846, 7.693, 4.76], [3.846, 0.0, 4.76], [0.0, 3.846, 4.76], [0.0, 7.693, 4.76], [0.0, 0.0, 4.76], [3.88, 5.747, 6.151], [3.818, 9.613, 6.122], [3.857, 1.958, 6.131], [7.753, 5.751, 6.168], [7.64, 9.608, 6.071], [7.673, 1.937, 6.118], [1.834, 9.604, 7.415], [1.908, 1.996, 7.454], [5.76, 9.622, 7.468], [5.775, 1.95, 7.524], [5.819, 5.738, 7.521], [1.999, 5.695, 7.589], [1.635, 0.048, 8.662], [5.532, -0.007, 8.825], [2.045, 7.716, 8.819], [5.86, 7.698, 8.826], [5.921, 3.856, 8.98], [1.994, 3.752, 9.069], [3.462, 11.197, 10.003], [7.442, 0.323, 10.102], [0.132, 7.512, 10.17], [3.972, 7.862, 10.202], [4.039, 3.676, 10.35], [0.094, 4.295, 10.484], [0.41, 9.743, 11.01], [3.752, 5.788, 11.36], [3.608, 1.467, 11.422], [7.492, 4.066, 12.275], [6.054, 7.947, 12.308], [3.376, 9.704, 12.345], [1.078, 6.056, 12.45], [6.171, 2.256, 12.477], [4.768, 0.52, 12.501], [2.325, 1.959, 12.517], [1.013, 0.259, 12.519], [4.936, 6.117, 12.632], [7.293, 9.786, 12.614], [2.22, 7.984, 12.674], [1.116, 3.189, 13.949], [6.04, 10.896, 13.959], [7.413, 1.26, 13.998], [7.377, 6.994, 13.981], [4.8, 8.916, 13.993], [6.112, 5.03, 14.0], [2.265, 10.802, 14.057], [4.911, 3.116, 14.092], [3.524, 6.925, 14.058], [2.233, 5.104, 14.137], [0.933, 8.873, 14.117], [3.588, 1.284, 14.199], [7.433, 4.101, 15.633], [4.847, 6.012, 15.665], [7.344, 9.889, 15.669], [3.58, 4.121, 15.624], [2.254, 2.215, 15.704], [4.86, 0.252, 15.688], [2.282, 7.935, 15.687], [3.534, 9.882, 15.676], [6.106, 7.947, 15.658], [0.956, 0.255, 15.659], [6.191, 2.173, 15.692], [0.94, 6.033, 15.731], [2.255, 10.848, 17.296], [2.275, 5.069, 17.301], [7.416, 1.231, 17.349], [4.831, 8.906, 17.29], [7.376, 7.001, 17.333], [4.845, 3.149, 17.304], [3.553, 6.982, 17.324], [3.57, 1.226, 17.315], [0.983, 8.899, 17.318], [6.106, 5.076, 17.31], [1.002, 3.156, 17.293], [6.108, 10.848, 17.296], [7.386, 9.884, 18.933], [7.409, 4.105, 18.964], [4.857, 0.254, 18.915], [2.272, 7.931, 18.958], [4.814, 6.036, 18.935], [2.267, 2.189, 18.958], [0.963, 6.016, 18.947], [0.997, 0.266, 18.921], [6.114, 7.952, 18.93], [3.54, 4.112, 18.957], [6.125, 2.198, 18.972], [3.561, 9.879, 18.919]]}}], "notes_on_the_results": {"notes": ["the search could add or remove atoms at the chemical potentials given, as if from a reservoir, and the interface energy includes what that gained; had the two crystals been their only source, with pure elements left over, the same cells would give 2.57 J/m², or less if those elements reacted in turn"]}, "run_times": ["structure search with the learned potential PET-MAD, 6 runs (105 to 201 atoms): 513 to 715 s each on 16 vCPUs (AMD EPYC, Intel Xeon).", "r²SCAN relaxation in our DFT code, 3 runs (105 to 201 atoms): 129 to 246 s each on 16 vCPUs (AMD EPYC).", "r²SCAN single point in our DFT code (201 atoms): 1,123 s on 16 vCPUs (Intel Xeon).", "r²SCAN single point in our DFT code, 2 runs (105 to 192 atoms): 99 to 184 s each on 16 vCPUs (AMD EPYC, Intel Xeon)."]}